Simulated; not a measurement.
{"formula": "La12InSi6", "space_group": "Im-3", "property": "orbital make-up of the electronic states", "method": {"name": "r²SCAN, with Löwdin's projections of the states", "program": "our DFT code", "known_error": "In our tests on 61 crystals, our DFT code and VASP agreed within 0.05 eV on a centre and 1 point on a share nine times in ten, but another choice of orbitals often changes a share by 10 to 60% of itself, and typically moves a centre by 0.1 eV, or by 0.3 for an early metal's d and 0.7 for a metal's p."}, "notes": ["Our DFT code projects the states on free atoms' orbitals, made orthogonal by Löwdin's method, and our own script averages over energy, so counts and shares are approximate.", "A shell's centre is the mean energy of the middle 80% of its filled states, over all its element's atoms, and its marks are the means around their 10% and 90% points. Its count includes its share of the bonds, so a formally empty shell has one too.", "Energies are from the Fermi level, and states are counted down to −12 eV, or −17 for La 5d, In 5s, In 5p and Si 3p. A shell may have gaps between its marks, so its centre is a mean and needn't be a level. Weight in a distant band can pull a mark far out, and the centre too.", "Densities of states are of both spins, and are converged to about 5%, except beside narrow peaks and in dips. Those at the Fermi level are averaged over about 0.1 eV, so beside a steep edge they take in its tail.", "The rest of the states lies in shells that aren't named, such as most elements' outer s, or in no orbital, as between the atoms. Most metals' empty p shells aren't projected on, so their neighbours' counts and shares take in part of that weight.", "The d shell of La is wide enough to take in part of the neighbours' states, so its weight in the filled states and at the Fermi level can be too high.", "The f shell of La is empty in the free atom, so its count is mixed in from other states, and its weight in the filled states and at the Fermi level depends much on the projection.", "These states are calculated without spin–orbit coupling, which would split In 5p."], "structure": {"cell": {"a": 10.571}, "sites": [["La", "24g", 0, 0.1888, 0.299], ["In", "2a", 0, 0, 0], ["Si", "12e", 0.1111, 0, 0.5]], "relaxed_in": "r²SCAN", "starting_structure": "a calculated one from the Alexandria database"}, "values": {"filled_shells": {"La 5d": {"electrons_per_atom": 2.1, "centre_eV": -1.49, "lower_mark_eV": -4.7, "upper_mark_eV": -0.3}, "La 4f": {"electrons_per_atom": 0.1, "centre_eV": -1.34, "lower_mark_eV": -3.9, "upper_mark_eV": -0.3}, "In 5s": {"electrons_per_atom": 1.3, "centre_eV": -5.06, "lower_mark_eV": -5.1, "upper_mark_eV": -4.1}, "In 5p": {"electrons_per_atom": 2.6, "centre_eV": -0.94, "lower_mark_eV": -2.0, "upper_mark_eV": -0.5}, "Si 3p": {"electrons_per_atom": 2.8, "centre_eV": -2.26, "lower_mark_eV": -4.4, "upper_mark_eV": -1.0}}, "states_at_the_fermi_level_per_eV_per_atom": 0.46, "mean_states_per_eV_per_atom_in_ranges_from_the_fermi_level": {"−1.5 to 0 eV": 0.84, "−0.3 to 0 eV": 0.43, "0 to 0.3 eV": 0.74, "0 to 1.5 eV": 1.37}, "shares_at_the_fermi_level_percent": {"La 5d": 81, "La 4f": 6, "Si 3p": 5, "In 5p": 1, "the rest": 7}, "states_at_the_fermi_level_per_eV_per_atom_of_its_element": {"La 5d": 0.58, "La 4f": 0.041, "In 5s": 0.003, "In 5p": 0.13, "Si 3p": 0.071}}, "ground_state": {"method": "r²SCAN", "program": "our DFT code", "energy_above_hull_meV_per_atom": 45, "magnetic_order": "none"}, "notes_on_the_results": {"notes": ["Within 1.5 eV of the Fermi level the density of states, per eV and atom and averaged over about 0.1 eV, is highest (2.34) at the upper end of that range. Within 1.5 eV of the Fermi level it is lowest (0.37) at −0.15 eV."]}, "run_times": {"this_property": ["Our DFT code, r²SCAN single point with density of states (19 atoms, 5×5×5 k-mesh, 9×9×9 k-mesh for the density of states): 66 s on 16 vCPUs (AMD EPYC)."]}}